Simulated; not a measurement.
{"formula": "Ga5As3S3", "space_group": "Pmm2", "property": "electronic permittivity and Born charges", "method": {"name": "HSE06 perturbation theory, with the ions held, on the structure from r²SCAN", "program": "dft", "known_error": "In our tests of HSE06 on 19 crystals without moments, the electronic permittivity was typically 2% from the measured one, and at worst 35% too low."}, "notes": ["The indices and the reflectance, at normal incidence, hold well below the gap and above the vibrations, and the polarisability is by Clausius and Mossotti's relation. A single permittivity is a mean over directions, and the single index and the reflectance follow from the mean electronic permittivity. The principal indices are listed lowest first, and the birefringence is their spread.", "Tensors have x along a and y in the plane of a and b, and a Born tensor is that of the atom at its site's listed position, with a row for each direction of the field. An element's sites are numbered in the structure's order.", "The structure's stability wasn't tested in HSE06.", "The remaining notes are on the crystal's structure and ground state.", "The gap in r²SCAN is typically 20 to 30% too narrow, by our tests."], "caution": "Some of these results are doubtful; see the notes after them.", "values": {"electronic_permittivity": 7.48, "refractive_index": 2.74, "principal_refractive_indices": [2.678, 2.737, 2.789], "birefringence": 0.111, "reflectance_below_the_gap": 0.216, "electronic_polarisability_Å3_per_formula_unit": 41.0, "electronic_permittivity_tensor": [[7.78, 0, 0], [0, 7.17, 0], [0, 0, 7.49]], "born_charges_e": [{"site": "Ga1", "mean": 1.87, "tensor": [[2.06, 0, 0], [0, 1.53, 0], [0, 0, 2.02]]}, {"site": "Ga2", "mean": 2.84, "tensor": [[2.95, 0, 0], [0, 3.41, -0.7], [0, 0.86, 2.18]]}, {"site": "Ga3", "mean": 2.17, "tensor": [[2.19, 0, 0], [0, 1.84, -0.02], [0, 0.01, 2.49]]}, {"site": "As1", "mean": -1.77, "tensor": [[-2.0, 0, 0], [0, -1.38, 0], [0, 0, -1.92]]}, {"site": "As2", "mean": -1.78, "tensor": [[-1.82, 0, 0], [0, -1.62, -0.04], [0, -0.27, -1.89]]}, {"site": "S1", "mean": -2.06, "tensor": [[-1.03, 0, 0], [0, -3.81, 0], [0, 0, -1.33]]}, {"site": "S2", "mean": -2.27, "tensor": [[-2.84, 0, 0], [0, -1.8, 0.78], [0, 0.45, -2.16]]}]}, "structure": {"cell": {"a": 3.884, "b": 11.606, "c": 5.577}, "sites": [["Ga", "1a", 0, 0, 0], ["Ga", "2g", 0, 0.3454, 0.0274], ["Ga", "2h", 0.5, 0.1748, 0.5042], ["As", "1c", 0.5, 0, 0.2597], ["As", "2g", 0, 0.1767, 0.7627], ["S", "1b", 0, 0.5, 0.7964], ["S", "2h", 0.5, 0.3401, 0.2738]], "relaxed_in": "r²SCAN", "starting_structure": "a calculated one, made by putting other elements into a structure from the Materials Project or the Crystallography Open Database and relaxing it with the learned potential PET-OMat"}, "ground_state": {"method": "r²SCAN", "program": "dft", "energy_above_hull_meV_per_atom": 20, "magnetic_order": "none"}, "notes_on_the_results": {"notes": ["Those differ slightly, which adds to the error of any difference between the runs, and can by itself fail a check.", "The field's k-mesh was a little too coarse. So HSE06's response is corrected by two thirds of the change that r²SCAN shows from that mesh to a converged one, since HSE06's electronic permittivity changed by about that share in our tests. Uncorrected, the mean electronic permittivity is 7.25.", "Where the gap without exact exchange is narrow or closed, as it is here, HSE06's electronic permittivity can be far off."]}, "run_times": {"this_property": ["HSE06 single point (11 atoms, 32 k-points): 17 s on 16 vCPUs (AMD EPYC).", "HSE06 DFPT permittivity and Born charges with their ground state (11 atoms, 32 k-points): 10 min on 32 vCPUs (Intel Xeon).", "r²SCAN DFPT permittivity and Born charges with their ground state (11 atoms, 32 k-points): 67 s on 16 vCPUs (AMD EPYC).", "r²SCAN DFPT permittivity and Born charges with their ground state (11 atoms, 100 k-points, further k-points of its own for the field's response): 81 s on 16 vCPUs (AMD EPYC).", "Together these used 6.3 vCPU-hours."]}}